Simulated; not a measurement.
{"formula": "FePt", "space_group": "P4/mmm", "property": "sound speeds, the Debye temperature, and rough estimates of the thermal conductivity", "method": {"name": "Christoffel's equation for sound, starting from the crystal as relaxed in r²SCAN+D3", "program": "dft", "run_in": "r²SCAN+D3", "by_quantity": ["Debye temperature, longitudinal speed of sound, transverse speed of sound: r²SCAN+D3, from the elastic constants"], "in_general": "The elastic constants, from strained cells in the ground state's own method, give the speeds and the Debye temperature. Cahill's model gives the conductivity of a glass, and Slack's formula a rough one for the crystal, with no scattering calculated and the anharmonicity guessed from Poisson's ratio. In our test on 51 measured crystals, with r²SCAN's elastic constants, Slack's was typically off by a factor of 2.6, either way. The ground state's own program gives the stresses. Our own scripts fit the elastic constants to them, and apply the published formulas."}, "values": {"longitudinal_sound_speed_of_a_polycrystal_in_km/s": 4.82, "shear_sound_speed_of_a_polycrystal_in_km/s": 2.49, "Debye_mean_of_the_sound_speeds_in_km/s": 2.76, "highest_sound_speed_in_any_direction_in_km/s": 5.2, "lowest_sound_speed_in_any_direction_in_km/s": 1.8, "acoustic_impedance_of_a_polycrystal_in_MRayl": 73.1, "Debye_temperature_from_the_elastic_constants_in_K": 343, "least_lattice_thermal_conductivity_at_300_K_by_Cahill's_model_in_W/(m_K)": 0.86, "lattice_thermal_conductivity_at_300_K_by_Slack's_formula_in_W/(m_K)": null}, "structure": {"cell": {"a": 2.72, "c": 3.71}, "sites": [["Fe", "1a", 0, 0, 0], ["Pt", "1d", 0.5, 0.5, 0.5]], "relaxed_in": "r²SCAN+D3", "starting_structure": "a measured one from the Crystallography Open Database"}, "notes_on_the_results": {"notes": ["Sound, from the elastic constants by the DFT code's r²SCAN+D3: in a polycrystal 4.82 km/s lengthwise and 2.49 in shear, from a bulk modulus of 226 GPa, a shear modulus of 94.2 GPa and a density of 15.18 g/cm³. Its acoustic impedance is 73.1 MRayl.", "The three waves' speeds in km/s are 5.20, 2.71 and 1.80 along a; 4.67, 2.71 and 2.71 along c. Over all directions they range from 1.80 to 5.20.", "Debye temperature: 343 K, from a mean speed of 2.76 km/s, which is over the single crystal's directions and weights the slowest waves most.", "Cahill's model gives 0.86 W/(m K) at 300 K for the conductivity that its lattice would have as a glass, which is roughly the least that it could have.", "In r²SCAN+D3 it is a metal, whose electrons carry and scatter heat, so Slack's estimate is left out."]}, "run_times": {"this_calculation": ["r²SCAN+D3 relaxation in a fixed cell for the elastic constants, 5 runs (2 atoms, 19,800 k-points, spin-polarised, 1 step): 36 s to 1.9 min each on 16 vCPUs, summing to 5.1 min."]}}